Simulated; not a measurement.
{"formula": "ZrCo4Au", "space_group": "F-43m", "property": "magnetic ground state among collinear orders", "method": {"name": "r²SCAN", "program": "dft", "known_error": "On metals of V to Ni other than oxides and halides in our tests, it told rightly whether a magnet has a net moment or is an antiferromagnet in 82 of 96, made strong magnets' net moments 14% too large on average, and gave moments to 13 of 22 that have no magnetic order. Its competing phases and elements may have used any of our builds. Put on one zero, their energies agreed within 0.13 meV per atom in nine of ten, but about one magnetic run in fifty ended in another state."}, "notes": ["The moments are spins alone, and a site's is that within a sphere whose radius is about 0.4 of its atom's shortest bond.", "The values with spin–orbit coupling rest on a further run, with no atom moved and the spins started along c. All the others leave it out.", "Moments that are too large can reverse the polarisation's sign, as they do in iron.", "r²SCAN puts the magnetic metals Cr, Fe and Co too low in energy beside many of their compounds, so one that has been made can seem unstable, most of all where that element is among its competing phases.", "In our tests r²SCAN made most magnetic metals' net moments too large, a few by over half. A weak moment can be several times too large, and even a large one may not be real."], "caution": "Some of these results are doubtful; see the notes after them.", "values": {"magnetic_order": "ferromagnetic", "kind_of_order_is_decided_in_this_method": true, "net_moment_μB_per_formula_unit": 6.17, "magnetisation_T": 0.89, "site_moments_μB": {"Zr": -0.41, "Co": 1.83}, "spin_polarisation_at_fermi_level_percent": -47, "with_spin_orbit": {"sizes_of_spin_moments_μB": {"Zr": 0.43, "Co": 1.78}, "net_spin_moment_μB_per_formula_unit": 5.92}, "without_it_on_the_same_k_points": {"sizes_of_spin_moments_μB": {"Zr": 0.44, "Co": 1.78}, "net_spin_moment_μB_per_formula_unit": 5.89}, "list_of_orders": [{"order": "parallel spins", "energy_meV_per_magnetic_atom": 0}, {"order": "spins opposed in none of the Co–Co pairs at 2.41 Å and half at 2.44 Å", "energy_meV_per_magnetic_atom": 71}, {"order": "spins opposed in none of the Co–Co pairs at 2.41 Å and 2/3 at 2.44 Å", "energy_meV_per_magnetic_atom": 90}, {"order": "spins opposed in half of the Co–Co pairs at 2.41 Å and none at 2.44 Å", "energy_meV_per_magnetic_atom": 107}]}, "structure": {"cell": {"a": 6.857}, "sites": [["Zr", "4a", 0, 0, 0], ["Co", "16e", 0.6258, 0.6258, 0.6258], ["Au", "4c", 0.25, 0.25, 0.25]], "relaxed_in": "r²SCAN", "starting_structure": "a calculated one from the Alexandria database"}, "ground_state": {"method": "r²SCAN", "program": "dft", "energy_above_hull_meV_per_atom": 46}, "notes_on_the_results": {"notes": ["By their coarse meshes of k-points, the list's energies can be several meV off.", "The polarisation is averaged over about 0.1 eV, and is negative since it favours the minority spin.", "The opposed moments on Zr are too small to count in the order's name, and over 0.5 μB they would make it ferrimagnetic.", "This is the lowest state found from nine collinear starts. The list's distances and energies, per Co, are from rougher runs with fewer k-points, on the structure relaxed from parallel spins. With the two compared states relaxed and with the full k-points, the best other state lies 58 meV per Co higher. The list leaves out further states, from +144 up."]}}